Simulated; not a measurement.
{"formula": "Cs3TlBr6", "space_group": "P2_1/c", "property": "Bader charges", "method": {"name": "r²SCAN+rVV10, with Bader's analysis of the density", "program": "our DFT code", "known_error": "In our tests on over 100 crystals, our DFT code's and VASP's mean charges of an element differed by 0.01 e in the median, and by about 0.3 e at most, in perchlorates, where our DFT code's match a calculation with all the electrons."}, "notes": ["A Bader charge is not an oxidation state: in a salt it's usually smaller, and in an alloy it also counts how the atoms share the space.", "Our own script averages the atoms' charges, and gives any maximum of the density on a bond between two like atoms of a non-metal or metalloid to those atoms.", "The values leave out spin–orbit coupling.", "The remaining notes are on the crystal's structure and ground state.", "The gap of a halide in r²SCAN+rVV10 is typically 25 to 35% too narrow, by our tests."], "structure": {"cell": {"a": 7.778, "b": 8.939, "c": 14.192, "beta": 122.95}, "sites": [["Cs", "2a", 0, 0, 0], ["Cs", "4e", 0.2146, 0.0901, 0.7573], ["Tl", "2d", 0.5, 0, 0.5], ["Br", "4e", 0.1561, 0.1515, 0.4574], ["Br", "4e", 0.2991, 0.7248, 0.4457], ["Br", "4e", 0.3798, 0.0308, 0.2795]], "relaxed_in": "r²SCAN+rVV10", "starting_structure": "a calculated one from the Alexandria database"}, "values": {"mean_charges_e": {"Cs": 0.85, "Tl": 1.18, "Br": -0.62}, "mean_basin_volumes_Å3": {"Cs": 40.1, "Tl": 19.4, "Br": 43.1}}, "ground_state": {"method": "r²SCAN+rVV10", "program": "our DFT code", "energy_above_hull_meV_per_atom": 44, "magnetic_order": "none"}, "notes_on_the_results": {"notes": ["The basins leave out 4% of the cell, where the density is under 0.001 electrons per bohr³.", "The remaining notes are on the crystal's structure and ground state.", "Another structure of this formula, one built by analogy with a form of Cs₃LaBr₆, in space group P2_1/c too but with its atoms arranged differently, lies 43 meV per atom below the crystal."]}, "run_times": {"this_property": ["Our DFT code, r²SCAN+rVV10 single point with Bader charges (20 atoms, 60 k-points): 25 s on 16 vCPUs (Intel Xeon)."]}}